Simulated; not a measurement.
{"subject": "A step of wet etching: the Si–O bond of SiF₃–OSi(OH)₂F, attacked in water by HF₂⁻, with 3 further water molecules", "context": "The cluster is a free molecule that stands for one site of SiO₂, with no lattice to hold it. The etchant is met in buffered and dilute HF. Clusters and etchants are crossed systematically, so this needn't be a workable etch, and one step's rate isn't a film's etch rate.", "cluster_smiles": "O[Si](O)(F)[O:2][Si:1](F)(F)F", "etchant_smiles": "[F-:3].F", "numbered_atoms": "1 is the centre, 2 leaves it, and 3 or an atom like it attacks. Protons on N, O, S and halogens are free to move, so the names are of the starting forms.", "total_charge": -1, "method": {"search": "A learned potential (OrbMol-v2), with a correction for the solvent that we fitted to DFT, searched at random for the complexes, intermediates and saddles, with protons passing directly or by way of the other molecules. It kept only paths on which the named etchant breaks the named bond, though a water may bind the centre too, and which leave the cluster's other bonds whole. So an attack by another of the molecules, on another bond or on a capping group may be faster. Most of that search ran on a quicker network that we taught to copy the potential, which then refined the lowest. All structures are closed shells, so no path by way of radicals, or of the solid's own electrons and holes, was searched.", "structures_and_vibrations": "B3LYP-D4 in PySCF, in a C-PCM continuum of water with SMD's radii (but at least 2 Å for metals), then converged the lowest candidates, followed each saddle downhill to both its ends by relaxations in short steps, and gave the vibrations, by differences of its forces. Its basis is def2-SVP on H to F, and def2-TZVP on heavier atoms without the main groups' f functions, with diffuse functions on N, chalcogens and halogens. Every structure, vibration and energy here is from DFT or beyond. ", "energies": "Final energies are single points by PySCF, in the def2-TZVPD basis with density fitting, in SMD's continuum of water at 25 °C, with SMD18's radii for Br and I and at least 2 Å for each metal. Elements past Kr have def2's scalar-relativistic core potentials, and there is no other relativity, no spin–orbit coupling and no counterpoise correction. The second continuum is C-PCM, with 1.2 times the van der Waals radii (1.32 Å for H, and at least 2.4 Å for metals) and no surface tensions. The values in a vacuum are on the same structures. There most ions with two or more negative charges don't bind their last electrons, which only the basis holds in. CCSD(T) is a composite estimate of its basis limit in a vacuum, with ωB97M-V's solvation energy added: Hartree–Fock in quadruple zeta, MP2's correlation extrapolated from triple and quadruple zeta (both by PySCF), and Psi4's DLPNO-CCSD(T) less its local MP2 in triple zeta, with its normal cut-offs, but for a tight one on pairs and looser ones on triples. The bases are jun-cc-pV(n+d)Z for H, B to F and Al to Cl, cc-pwCVnZ for the d block, and aug-cc-pwCVnZ less its highest diffuse shell for the heavier p block, with core potentials from Cu on. The d block's outer cores and the heavier p block's d shells are correlated, and other cores are frozen. On 14 small reactions of ours, the local approximation was 0.014 eV (0.6% of their mean size) from canonical CCSD(T) on average, and at most 0.04 eV (3%), and bound every complex a little too weakly.", "charges_and_bond_orders": "Charges, Wiberg's bond orders (both in intrinsic atomic orbitals) and frontier levels are ωB97M-V's in SMD. Atoms are numbered by their lines in that point's own structure, and angles are in degrees.", "free_energies": "A free energy adds to each method's energy the zero-point and thermal terms of a rigid rotor and harmonic oscillator, with Grimme's free-rotor entropy for soft modes, at 1 mol/L. Each state is the lowest arrangement that was found for it, with no symmetry number or entropy of conformers, so values are for one bond. Changes of conformer and of hydrogen bonds, the moves of protons away from an intermediate's centre or within the reactants' and products' complexes, and a metal's uptake of water are all taken to be fast.", "barriers_and_rates": "The barrier is the largest rise in free energy along the path, from the separate reactants, their complex, or any intermediate that is reached before that rise's top. B3LYP-D4, with estimated thermal terms, judges which minima off the path are so reached. But where such a minimum seemed deep enough to raise the barrier, and its way in lay within about 30 kJ/mol of that top, ωB97M-V at 25 °C settles it for all methods. Every method's barrier is along the path that is lowest by ωB97M-V, which needn't be its own lowest. Rates are Eyring's, with no tunnelling or recrossing. The continuum is that of pure water at 25 °C at every temperature, which is a rough stand-in for a hot or concentrated bath, and its own entropy is counted in the energy. Bringing molecules together costs a gas's entropy here, so a barrier from the separate reactants probably grows too fast with temperature, by roughly 15 kJ/mol in 100 K, and these rates give no reliable activation energy."}, "known_errors": "These calculations missed their check against measurements, in every method. On 31 measured rates of molecules in water, ωB97M-V's barriers are 13 kJ/mol (17%) off on average, which is over a hundredfold in rate. It orders 49 of 53 clearly different pairs of molecules' rates rightly, but its differences are about as far off as the measured ones are large. Against 19 etch rates of Si, Ge and their compounds, each taken as one site's barrier, it's 27 kJ/mol (30%) off, and orders only 16 of 21 clear pairs rightly, so it doesn't predict selectivities. Its 22 activation energies are 30 kJ/mol (51%) too low on average. No molecule tested an oxidation, fluoride's attack on Si, or any bond of Si or Ge but Si–O, and nothing tested HfO₂, ZrO₂, a low-k film or any III–V compound but AlN. For Si–O bonds, ωB97M-V's barriers are 13 kJ/mol (19%) too high on average for four methylsiloxanes with H₃O⁺ and OH⁻, but 30 (30%) too low against six etch rates of silica. In our own tests, three new searches in place of the one, with an earlier and less thorough way of following them up, moved 102 barriers by 4 kJ/mol (6%) on average, 13 of them by over 10, and by at most 26. Converging and vibrating the structures again in a triple-zeta basis on every atom moved 21 smaller cases' barriers by 1.2 kJ/mol (1.4%) on average, and by at most 4. The forces leave out the grid's response. Adding it, on a finer grid, moved 34 structures' free energies by 0.3 kJ/mol on average (0.4% of a typical barrier), and by at most 3.", "separate_reactants": {"about": "The zero of every level is the cluster alone at 1 mol/L, and the etchant together with its waters at 1 mol/L, each in the continuum. The etchant's waters are arranged as in a further search, for forms with fewer hydrogen bonds, whose softer vibrations lower the free energy. ", "cluster": {"centre": "Si6", "centre's_charge": 2.17, "centre's_neighbours": [{"atoms": "Si6–O5", "group": "O(Si), which leaves", "length_ang": 1.58, "bond_order": 0.77, "charge": -1.03, "hydrogen_bonds_accepted": 0}, {"atoms": "Si6–F7", "group": "F", "length_ang": 1.582, "bond_order": 0.67, "charge": -0.56, "hydrogen_bonds_accepted": 0, "angle_from_the_leaving_atom": 112}, {"atoms": "Si6–F8", "group": "F", "length_ang": 1.582, "bond_order": 0.67, "charge": -0.56, "hydrogen_bonds_accepted": 0, "angle_from_the_leaving_atom": 112}, {"atoms": "Si6–F9", "group": "F", "length_ang": 1.581, "bond_order": 0.67, "charge": -0.56, "hydrogen_bonds_accepted": 0, "angle_from_the_leaving_atom": 111}], "highest_filled_eV": -12.473, "lowest_empty_eV": 0.453, "imaginary_modes_counted_as_real_per_cm": ["12i"]}, "etchant_with_its_waters": {"molecules": "HF₂⁻ + 3 H₂O", "highest_filled_eV": -11.33, "imaginary_modes_counted_as_real_per_cm": ["52i"]}}, "mechanism": "associative: the centre takes a new group, and the bond breaks afterwards", "lowest_path_found": [{"point": "the reactants' complex", "molecules": "Si₂H₂O₃F₄ + HF₂⁻ + 3 H₂O", "free_energy_at_25_C_kJ_per_mol": {"ωB97M-V": 8.3, "PBE0-D3(BJ)": 2.3, "r²SCAN-D4": -5.5, "LC-ωPBE-D3(BJ)": 13.4, "ωB97M-V in C-PCM": 3.2}, "energy_without_thermal_terms_by_ωB97M-V_kJ_per_mol": -71.8, "centre": "Si6", "centre's_charge": 2.14, "centre's_neighbours": [{"atoms": "Si6–O5", "group": "O(Si), which leaves", "length_ang": 1.578, "bond_order": 0.79, "charge": -1.02, "hydrogen_bonds_accepted": 0}, {"atoms": "Si6–F7", "group": "F", "length_ang": 1.583, "bond_order": 0.66, "charge": -0.56, "hydrogen_bonds_accepted": 0, "angle_from_the_leaving_atom": 114}, {"atoms": "Si6–F8", "group": "F", "length_ang": 1.589, "bond_order": 0.66, "charge": -0.57, "hydrogen_bonds_accepted": 0, "angle_from_the_leaving_atom": 110}, {"atoms": "Si6–F9", "group": "F", "length_ang": 1.581, "bond_order": 0.66, "charge": -0.56, "hydrogen_bonds_accepted": 0, "angle_from_the_leaving_atom": 112}]}, {"point": "saddle 1", "what": "Between the two ends of its descents, Si6–F10 forms and H17 moves from F10 to F11.", "unstable_mode_per_cm": "179i", "that_mode_mostly_changes": ["Si6–F10"], "free_energy_at_25_C_kJ_per_mol": {"ωB97M-V": 13.4, "PBE0-D3(BJ)": 12.7, "r²SCAN-D4": 2.0, "LC-ωPBE-D3(BJ)": 22.0, "ωB97M-V in C-PCM": 9.0}, "energy_without_thermal_terms_by_ωB97M-V_kJ_per_mol": -70.6, "centre": "Si6", "centre's_charge": 2.1, "centre's_neighbours": [{"atoms": "Si6–O5", "group": "O(Si), which leaves", "length_ang": 1.593, "bond_order": 0.75, "charge": -1.02, "hydrogen_bonds_accepted": 0}, {"atoms": "Si6–F7", "group": "F", "length_ang": 1.593, "bond_order": 0.65, "charge": -0.57, "hydrogen_bonds_accepted": 0, "angle_from_the_leaving_atom": 118}, {"atoms": "Si6–F8", "group": "F", "length_ang": 1.618, "bond_order": 0.61, "charge": -0.6, "hydrogen_bonds_accepted": 0, "angle_from_the_leaving_atom": 103}, {"atoms": "Si6–F9", "group": "F", "length_ang": 1.592, "bond_order": 0.65, "charge": -0.57, "hydrogen_bonds_accepted": 0, "angle_from_the_leaving_atom": 117}, {"atoms": "Si6–F10", "group": "F", "length_ang": 2.267, "bond_order": 0.19, "charge": -0.57, "hydrogen_bonds_accepted": 2, "angle_from_the_leaving_atom": 83}], "other_changing_bonds": [{"atoms": "F10–H17", "length_ang": 1.219, "bond_order": 0.34}, {"atoms": "F11–H17", "length_ang": 1.077, "bond_order": 0.47}]}, {"point": "intermediate 1", "what": "an adduct", "molecules": "Si₂H₂O₃F₅⁻ + HF + 3 H₂O", "free_energy_at_25_C_kJ_per_mol": {"ωB97M-V": -28.8, "PBE0-D3(BJ)": -30.1, "r²SCAN-D4": -39.8, "LC-ωPBE-D3(BJ)": -24.1, "ωB97M-V in C-PCM": -30.6}, "energy_without_thermal_terms_by_ωB97M-V_kJ_per_mol": -118.3, "centre": "Si6", "centre's_charge": 2.06, "centre's_neighbours": [{"atoms": "Si6–O5", "group": "O(Si), which leaves", "length_ang": 1.646, "bond_order": 0.67, "charge": -1.03, "hydrogen_bonds_accepted": 0}, {"atoms": "Si6–F7", "group": "F", "length_ang": 1.708, "bond_order": 0.5, "charge": -0.61, "hydrogen_bonds_accepted": 1, "angle_from_the_leaving_atom": 91}, {"atoms": "Si6–F8", "group": "F", "length_ang": 1.627, "bond_order": 0.61, "charge": -0.59, "hydrogen_bonds_accepted": 0, "angle_from_the_leaving_atom": 119}, {"atoms": "Si6–F9", "group": "F", "length_ang": 1.707, "bond_order": 0.5, "charge": -0.62, "hydrogen_bonds_accepted": 1, "angle_from_the_leaving_atom": 93}, {"atoms": "Si6–F11", "group": "F", "length_ang": 1.632, "bond_order": 0.6, "charge": -0.6, "hydrogen_bonds_accepted": 0, "angle_from_the_leaving_atom": 120}]}, {"point": "saddle 2", "what": "Between the two ends of its descents, Si6–F11 forms and H22 moves from F11 to O14.", "unstable_mode_per_cm": "87i", "that_mode_mostly_changes": ["Si6–F11"], "free_energy_at_25_C_kJ_per_mol": {"ωB97M-V": -8.3, "PBE0-D3(BJ)": -0.8, "r²SCAN-D4": -17.1, "LC-ωPBE-D3(BJ)": 1.5, "ωB97M-V in C-PCM": -5.8}, "energy_without_thermal_terms_by_ωB97M-V_kJ_per_mol": -99.8, "centre": "Si6", "centre's_charge": 2.02, "centre's_neighbours": [{"atoms": "Si6–O5", "group": "O(Si), which leaves", "length_ang": 1.695, "bond_order": 0.61, "charge": -1.03, "hydrogen_bonds_accepted": 0}, {"atoms": "Si6–F7", "group": "F", "length_ang": 1.675, "bond_order": 0.54, "charge": -0.63, "hydrogen_bonds_accepted": 0, "angle_from_the_leaving_atom": 91}, {"atoms": "Si6–F8", "group": "F", "length_ang": 1.664, "bond_order": 0.56, "charge": -0.62, "hydrogen_bonds_accepted": 0, "angle_from_the_leaving_atom": 160}, {"atoms": "Si6–F9", "group": "F", "length_ang": 1.638, "bond_order": 0.57, "charge": -0.62, "hydrogen_bonds_accepted": 0, "angle_from_the_leaving_atom": 101}, {"atoms": "Si6–F10", "group": "F", "length_ang": 1.693, "bond_order": 0.51, "charge": -0.6, "hydrogen_bonds_accepted": 1, "angle_from_the_leaving_atom": 89}, {"atoms": "Si6–F11", "group": "FH", "length_ang": 2.42, "bond_order": 0.13, "charge": -0.54, "hydrogen_bonds_accepted": 1, "angle_from_the_leaving_atom": 81}], "other_changing_bonds": [{"atoms": "F11–H22", "length_ang": 1.085, "bond_order": 0.47}, {"atoms": "O14–H22", "length_ang": 1.28, "bond_order": 0.35}]}, {"point": "intermediate 2", "what": "an adduct", "molecules": "Si₂H₂O₃F₆²⁻ + H₃O⁺ + 2 H₂O", "free_energy_at_25_C_kJ_per_mol": {"ωB97M-V": -35.8, "PBE0-D3(BJ)": -27.4, "r²SCAN-D4": -44.1, "LC-ωPBE-D3(BJ)": -27.5, "ωB97M-V in C-PCM": -28.7}, "energy_without_thermal_terms_by_ωB97M-V_kJ_per_mol": -131.1, "centre": "Si6", "centre's_charge": 1.99, "centre's_neighbours": [{"atoms": "Si6–O5", "group": "O(Si), which leaves", "length_ang": 1.758, "bond_order": 0.53, "charge": -1.04, "hydrogen_bonds_accepted": 0}, {"atoms": "Si6–F7", "group": "F", "length_ang": 1.736, "bond_order": 0.46, "charge": -0.61, "hydrogen_bonds_accepted": 1, "angle_from_the_leaving_atom": 90}, {"atoms": "Si6–F8", "group": "F", "length_ang": 1.697, "bond_order": 0.51, "charge": -0.66, "hydrogen_bonds_accepted": 0, "angle_from_the_leaving_atom": 91}, {"atoms": "Si6–F9", "group": "F", "length_ang": 1.699, "bond_order": 0.52, "charge": -0.65, "hydrogen_bonds_accepted": 0, "angle_from_the_leaving_atom": 178}, {"atoms": "Si6–F10", "group": "F", "length_ang": 1.725, "bond_order": 0.48, "charge": -0.64, "hydrogen_bonds_accepted": 1, "angle_from_the_leaving_atom": 91}, {"atoms": "Si6–F11", "group": "F", "length_ang": 1.727, "bond_order": 0.47, "charge": -0.61, "hydrogen_bonds_accepted": 1, "angle_from_the_leaving_atom": 89}], "imaginary_modes_counted_as_real_per_cm": ["11i"]}, {"point": "saddle 3", "what": "Between the two ends of its descents, H22 moves from O14 to O5.", "unstable_mode_per_cm": "463i", "that_mode_mostly_changes": ["O14–H22", "O5–H22"], "free_energy_at_25_C_kJ_per_mol": {"ωB97M-V": -43.2, "PBE0-D3(BJ)": -34.0, "r²SCAN-D4": -53.5, "LC-ωPBE-D3(BJ)": -34.8, "ωB97M-V in C-PCM": -41.2}, "energy_without_thermal_terms_by_ωB97M-V_kJ_per_mol": -133.3, "note": "By ωB97M-V, with the thermal terms, it lies under a neighbouring minimum, and so is no barrier from that side.", "centre": "Si6", "centre's_charge": 2.0, "centre's_neighbours": [{"atoms": "Si6–O5", "group": "OH(Si), which leaves", "length_ang": 1.884, "bond_order": 0.4, "charge": -0.92, "hydrogen_bonds_accepted": 0}, {"atoms": "Si6–F7", "group": "F", "length_ang": 1.676, "bond_order": 0.54, "charge": -0.64, "hydrogen_bonds_accepted": 0, "angle_from_the_leaving_atom": 179}, {"atoms": "Si6–F8", "group": "F", "length_ang": 1.707, "bond_order": 0.5, "charge": -0.63, "hydrogen_bonds_accepted": 1, "angle_from_the_leaving_atom": 88}, {"atoms": "Si6–F9", "group": "F", "length_ang": 1.696, "bond_order": 0.5, "charge": -0.64, "hydrogen_bonds_accepted": 0, "angle_from_the_leaving_atom": 87}, {"atoms": "Si6–F10", "group": "F", "length_ang": 1.715, "bond_order": 0.48, "charge": -0.62, "hydrogen_bonds_accepted": 1, "angle_from_the_leaving_atom": 87}, {"atoms": "Si6–F11", "group": "F", "length_ang": 1.68, "bond_order": 0.52, "charge": -0.64, "hydrogen_bonds_accepted": 0, "angle_from_the_leaving_atom": 87}], "other_changing_bonds": [{"atoms": "O5–H22", "length_ang": 1.181, "bond_order": 0.43}, {"atoms": "O14–H22", "length_ang": 1.235, "bond_order": 0.39}]}, {"point": "intermediate 3", "what": "an adduct", "molecules": "Si₂H₃O₃F₆⁻ + 3 H₂O", "free_energy_at_25_C_kJ_per_mol": {"ωB97M-V": -44.0, "PBE0-D3(BJ)": -33.8, "r²SCAN-D4": -51.1, "LC-ωPBE-D3(BJ)": -34.1, "ωB97M-V in C-PCM": -44.3}, "energy_without_thermal_terms_by_ωB97M-V_kJ_per_mol": -135.8, "centre": "Si6", "centre's_charge": 2.01, "centre's_neighbours": [{"atoms": "Si6–O5", "group": "OH(Si), which leaves", "length_ang": 1.925, "bond_order": 0.36, "charge": -0.87, "hydrogen_bonds_accepted": 0}, {"atoms": "Si6–F7", "group": "F", "length_ang": 1.671, "bond_order": 0.54, "charge": -0.64, "hydrogen_bonds_accepted": 0, "angle_from_the_leaving_atom": 178}, {"atoms": "Si6–F8", "group": "F", "length_ang": 1.682, "bond_order": 0.52, "charge": -0.64, "hydrogen_bonds_accepted": 0, "angle_from_the_leaving_atom": 88}, {"atoms": "Si6–F9", "group": "F", "length_ang": 1.699, "bond_order": 0.49, "charge": -0.63, "hydrogen_bonds_accepted": 0, "angle_from_the_leaving_atom": 85}, {"atoms": "Si6–F10", "group": "F", "length_ang": 1.714, "bond_order": 0.49, "charge": -0.61, "hydrogen_bonds_accepted": 1, "angle_from_the_leaving_atom": 87}, {"atoms": "Si6–F11", "group": "F", "length_ang": 1.679, "bond_order": 0.52, "charge": -0.64, "hydrogen_bonds_accepted": 0, "angle_from_the_leaving_atom": 87}], "imaginary_modes_counted_as_real_per_cm": ["9i"]}, {"point": "saddle 4", "what": "Between the two ends of its descents, Si6–O5 breaks.", "unstable_mode_per_cm": "51i", "that_mode_mostly_changes": ["O5–Si6"], "free_energy_at_25_C_kJ_per_mol": {"ωB97M-V": -28.9, "PBE0-D3(BJ)": -21.1, "r²SCAN-D4": -34.4, "LC-ωPBE-D3(BJ)": -15.6, "ωB97M-V in C-PCM": -29.8}, "energy_without_thermal_terms_by_ωB97M-V_kJ_per_mol": -120.9, "centre": "Si6", "centre's_charge": 2.08, "centre's_neighbours": [{"atoms": "Si6–O5", "group": "OH(Si), which leaves", "length_ang": 2.982, "bond_order": 0.05, "charge": -0.93, "hydrogen_bonds_accepted": 0}, {"atoms": "Si6–F7", "group": "F", "length_ang": 1.636, "bond_order": 0.59, "charge": -0.6, "hydrogen_bonds_accepted": 0, "angle_from_the_leaving_atom": 73}, {"atoms": "Si6–F8", "group": "F", "length_ang": 1.619, "bond_order": 0.6, "charge": -0.6, "hydrogen_bonds_accepted": 0, "angle_from_the_leaving_atom": 175}, {"atoms": "Si6–F9", "group": "F", "length_ang": 1.687, "bond_order": 0.52, "charge": -0.6, "hydrogen_bonds_accepted": 1, "angle_from_the_leaving_atom": 79}, {"atoms": "Si6–F10", "group": "F", "length_ang": 1.686, "bond_order": 0.53, "charge": -0.6, "hydrogen_bonds_accepted": 1, "angle_from_the_leaving_atom": 90}, {"atoms": "Si6–F11", "group": "F", "length_ang": 1.64, "bond_order": 0.58, "charge": -0.6, "hydrogen_bonds_accepted": 0, "angle_from_the_leaving_atom": 72}]}, {"point": "the products' complex", "molecules": "SiH₂OF₅⁻ + SiH₃O₃F + 2 H₂O", "free_energy_at_25_C_kJ_per_mol": {"ωB97M-V": -49.8, "PBE0-D3(BJ)": -39.1, "r²SCAN-D4": -54.3, "LC-ωPBE-D3(BJ)": -38.7, "ωB97M-V in C-PCM": -45.7}, "energy_without_thermal_terms_by_ωB97M-V_kJ_per_mol": -150.9, "centre": "Si6", "centre's_charge": 2.01, "centre's_neighbours": [{"atoms": "Si6–O5", "group": "OH(Si), which leaves", "length_ang": 3.973, "bond_order": 0, "charge": -0.93, "hydrogen_bonds_accepted": 0}, {"atoms": "Si6–F7", "group": "F", "length_ang": 1.722, "bond_order": 0.48, "charge": -0.61, "hydrogen_bonds_accepted": 1}, {"atoms": "Si6–F8", "group": "F", "length_ang": 1.721, "bond_order": 0.48, "charge": -0.61, "hydrogen_bonds_accepted": 1}, {"atoms": "Si6–F9", "group": "F", "length_ang": 1.679, "bond_order": 0.52, "charge": -0.65, "hydrogen_bonds_accepted": 0}, {"atoms": "Si6–F10", "group": "F", "length_ang": 1.676, "bond_order": 0.54, "charge": -0.64, "hydrogen_bonds_accepted": 0}, {"atoms": "Si6–F11", "group": "F", "length_ang": 1.681, "bond_order": 0.52, "charge": -0.65, "hydrogen_bonds_accepted": 0}, {"atoms": "Si6–O13", "group": "OH₂", "length_ang": 1.872, "bond_order": 0.41, "charge": -0.71, "hydrogen_bonds_accepted": 0}]}], "barrier": {"at_25_C_kJ_per_mol": {"ωB97M-V": 20.5, "PBE0-D3(BJ)": 29.3, "r²SCAN-D4": 22.7, "LC-ωPBE-D3(BJ)": 25.7, "ωB97M-V in C-PCM": 24.8}, "range_over_the_methods_kJ_per_mol": 8.8, "that_range_as_percent_of_ωB97M-V's_barrier": 43, "by_ωB97M-V_it_runs": "from intermediate 1 to saddle 2", "its_parts_by_ωB97M-V_kJ_per_mol": {"energy_in_a_vacuum": 108.4, "the_continuum": -89.9, "zero_point_energy": -1.5, "thermal_enthalpy": -2.3, "minus_T_times_entropy": 5.7}, "the_same_rise_by_the_structures'_B3LYP-D4_kJ_per_mol": 28.9}, "rates": [{"celsius": 25, "barrier_by_ωB97M-V_kJ_per_mol": 20.5, "log10_of_the_rate_per_second_with_1_mol_per_L_of_etchant": {"ωB97M-V": 9.2, "PBE0-D3(BJ)": 7.7, "r²SCAN-D4": 8.8, "LC-ωPBE-D3(BJ)": 8.3, "ωB97M-V in C-PCM": 8.4}}, {"celsius": 80, "barrier_by_ωB97M-V_kJ_per_mol": 27.1, "log10_of_the_rate_per_second_with_1_mol_per_L_of_etchant": {"ωB97M-V": 8.9, "PBE0-D3(BJ)": 8.4, "r²SCAN-D4": 9.4, "LC-ωPBE-D3(BJ)": 7.6, "ωB97M-V in C-PCM": 9.1}}], "other_minima": [{"point": "intermediate 4", "what": "an adduct", "molecules": "Si₂H₃O₄F₄⁻ + HF₂⁻ + H₃O⁺ + H₂O", "free_energy_at_25_C_kJ_per_mol": {"ωB97M-V": -1.2, "PBE0-D3(BJ)": -6.5, "r²SCAN-D4": -15.5, "LC-ωPBE-D3(BJ)": -1.8, "ωB97M-V in C-PCM": -1.7}, "energy_without_thermal_terms_by_ωB97M-V_kJ_per_mol": -91.1, "centre": "Si6", "centre's_charge": 2.02, "centre's_neighbours": [{"atoms": "Si6–O5", "group": "O(Si), which leaves", "length_ang": 1.67, "bond_order": 0.65, "charge": -1.03, "hydrogen_bonds_accepted": 0}, {"atoms": "Si6–F7", "group": "F", "length_ang": 1.709, "bond_order": 0.49, "charge": -0.64, "hydrogen_bonds_accepted": 0, "angle_from_the_leaving_atom": 91}, {"atoms": "Si6–F8", "group": "F", "length_ang": 1.692, "bond_order": 0.52, "charge": -0.65, "hydrogen_bonds_accepted": 0, "angle_from_the_leaving_atom": 91}, {"atoms": "Si6–F9", "group": "F", "length_ang": 1.637, "bond_order": 0.6, "charge": -0.6, "hydrogen_bonds_accepted": 0, "angle_from_the_leaving_atom": 117}, {"atoms": "Si6–O13", "group": "OH", "length_ang": 1.682, "bond_order": 0.67, "charge": -0.86, "hydrogen_bonds_accepted": 1, "angle_from_the_leaving_atom": 122}]}, {"point": "intermediate 5", "what": "an adduct", "molecules": "Si₂H₄O₄F₅⁻ + HF + 2 H₂O", "free_energy_at_25_C_kJ_per_mol": {"ωB97M-V": -28.1, "PBE0-D3(BJ)": -18.7, "r²SCAN-D4": -35.3, "LC-ωPBE-D3(BJ)": -21.7, "ωB97M-V in C-PCM": -25.5}, "energy_without_thermal_terms_by_ωB97M-V_kJ_per_mol": -121.8, "centre": "Si6", "centre's_charge": 1.98, "centre's_neighbours": [{"atoms": "Si6–O5", "group": "O(Si), which leaves", "length_ang": 1.724, "bond_order": 0.56, "charge": -1.04, "hydrogen_bonds_accepted": 0}, {"atoms": "Si6–F7", "group": "F", "length_ang": 1.678, "bond_order": 0.54, "charge": -0.64, "hydrogen_bonds_accepted": 0, "angle_from_the_leaving_atom": 95}, {"atoms": "Si6–F8", "group": "F", "length_ang": 1.704, "bond_order": 0.5, "charge": -0.64, "hydrogen_bonds_accepted": 0, "angle_from_the_leaving_atom": 92}, {"atoms": "Si6–F9", "group": "F", "length_ang": 1.688, "bond_order": 0.52, "charge": -0.64, "hydrogen_bonds_accepted": 0, "angle_from_the_leaving_atom": 172}, {"atoms": "Si6–F11", "group": "F", "length_ang": 1.726, "bond_order": 0.47, "charge": -0.61, "hydrogen_bonds_accepted": 1, "angle_from_the_leaving_atom": 89}, {"atoms": "Si6–O13", "group": "OH₂", "length_ang": 1.915, "bond_order": 0.38, "charge": -0.7, "hydrogen_bonds_accepted": 0, "angle_from_the_leaving_atom": 88}]}], "ways_into_side_wells": [{"from": "the reactants' complex", "to": "an adduct", "point": "held point 1", "what": "No lower saddle was found for this part, in which Si6–O13 forms. In its place this is the structure relaxed with Si6–O13 held apart, from which DFT falls to the bonded side when it's let go.", "force_left_on_that_bond_eV_per_ang": 0.05, "free_energy_at_25_C_kJ_per_mol": {"ωB97M-V": 16.3, "PBE0-D3(BJ)": 12.4, "r²SCAN-D4": 3.9, "LC-ωPBE-D3(BJ)": 22.3, "ωB97M-V in C-PCM": 11.2}, "energy_without_thermal_terms_by_ωB97M-V_kJ_per_mol": -65.3, "centre": "Si6", "centre's_charge": 2.15, "centre's_neighbours": [{"atoms": "Si6–O5", "group": "O(Si), which leaves", "length_ang": 1.574, "bond_order": 0.78, "charge": -1.02, "hydrogen_bonds_accepted": 0}, {"atoms": "Si6–F7", "group": "F", "length_ang": 1.583, "bond_order": 0.66, "charge": -0.56, "hydrogen_bonds_accepted": 0, "angle_from_the_leaving_atom": 113}, {"atoms": "Si6–F8", "group": "F", "length_ang": 1.582, "bond_order": 0.66, "charge": -0.57, "hydrogen_bonds_accepted": 0, "angle_from_the_leaving_atom": 112}, {"atoms": "Si6–F9", "group": "F", "length_ang": 1.587, "bond_order": 0.66, "charge": -0.57, "hydrogen_bonds_accepted": 0, "angle_from_the_leaving_atom": 110}, {"atoms": "Si6–O13", "group": "OH₂", "length_ang": 3.368, "bond_order": 0, "charge": -0.84, "hydrogen_bonds_accepted": 0, "angle_from_the_leaving_atom": 78}]}, {"from": "an adduct", "to": "intermediate 4", "point": "saddle 5", "what": "Between the two ends of its descents, H20 moves from O13 to O14.", "unstable_mode_per_cm": "504i", "that_mode_mostly_changes": ["O14–H20", "O13–H20"], "free_energy_at_25_C_kJ_per_mol": {"ωB97M-V": 10.3, "PBE0-D3(BJ)": 3.4, "r²SCAN-D4": -3.5, "LC-ωPBE-D3(BJ)": 8.5, "ωB97M-V in C-PCM": 7.9}, "energy_without_thermal_terms_by_ωB97M-V_kJ_per_mol": -70.6, "centre": "Si6", "centre's_charge": 2.04, "centre's_neighbours": [{"atoms": "Si6–O5", "group": "O(Si), which leaves", "length_ang": 1.645, "bond_order": 0.67, "charge": -1.03, "hydrogen_bonds_accepted": 0}, {"atoms": "Si6–F7", "group": "F", "length_ang": 1.633, "bond_order": 0.6, "charge": -0.6, "hydrogen_bonds_accepted": 0, "angle_from_the_leaving_atom": 121}, {"atoms": "Si6–F8", "group": "F", "length_ang": 1.632, "bond_order": 0.6, "charge": -0.6, "hydrogen_bonds_accepted": 0, "angle_from_the_leaving_atom": 122}, {"atoms": "Si6–F9", "group": "F", "length_ang": 1.682, "bond_order": 0.54, "charge": -0.63, "hydrogen_bonds_accepted": 0, "angle_from_the_leaving_atom": 93}, {"atoms": "Si6–O13", "group": "OH₂", "length_ang": 1.804, "bond_order": 0.49, "charge": -0.78, "hydrogen_bonds_accepted": 0, "angle_from_the_leaving_atom": 88}], "other_changing_bonds": [{"atoms": "O13–H20", "length_ang": 1.203, "bond_order": 0.42}, {"atoms": "O14–H20", "length_ang": 1.211, "bond_order": 0.41}]}, {"from": "intermediate 1", "to": "intermediate 5", "point": "saddle 6", "what": "Between the two ends of its descents, Si6–O13 forms.", "unstable_mode_per_cm": "63i", "that_mode_mostly_changes": ["Si6–O13"], "free_energy_at_25_C_kJ_per_mol": {"ωB97M-V": -4.8, "PBE0-D3(BJ)": 0.5, "r²SCAN-D4": -12.4, "LC-ωPBE-D3(BJ)": 4.0, "ωB97M-V in C-PCM": -9.5}, "energy_without_thermal_terms_by_ωB97M-V_kJ_per_mol": -94.1, "centre": "Si6", "centre's_charge": 2.03, "centre's_neighbours": [{"atoms": "Si6–O5", "group": "O(Si), which leaves", "length_ang": 1.683, "bond_order": 0.63, "charge": -1.03, "hydrogen_bonds_accepted": 0}, {"atoms": "Si6–F7", "group": "F", "length_ang": 1.688, "bond_order": 0.52, "charge": -0.62, "hydrogen_bonds_accepted": 1, "angle_from_the_leaving_atom": 88}, {"atoms": "Si6–F8", "group": "F", "length_ang": 1.632, "bond_order": 0.58, "charge": -0.61, "hydrogen_bonds_accepted": 0, "angle_from_the_leaving_atom": 106}, {"atoms": "Si6–F9", "group": "F", "length_ang": 1.691, "bond_order": 0.52, "charge": -0.62, "hydrogen_bonds_accepted": 0, "angle_from_the_leaving_atom": 90}, {"atoms": "Si6–F11", "group": "F", "length_ang": 1.653, "bond_order": 0.58, "charge": -0.61, "hydrogen_bonds_accepted": 0, "angle_from_the_leaving_atom": 151}, {"atoms": "Si6–O13", "group": "OH₂", "length_ang": 2.775, "bond_order": 0.08, "charge": -0.73, "hydrogen_bonds_accepted": 1, "angle_from_the_leaving_atom": 78}]}], "net_reaction": {"about": "That bond's reaction with the neutral reagent, between separate molecules in the continuum with no explicit water, each at 1 mol/L but for water, which is pure. Against eight measured equilibria, ωB97M-V's net reactions are 28 kJ/mol (109%) too favourable for the four in which HF replaces a borate's OH, and 6 (47%) off on average for the rest. Against the NBS tables (Wagman et al., J. Phys. Chem. Ref. Data 11, Suppl. 2, 1982), ωB97M-V in SMD hydrates a lone HF 14 kJ/mol (43%) too weakly, and a water 4 kJ/mol (16%) too strongly, which by itself makes the side with HF too high.", "smiles": "F + O[Si](O)(F)O[Si](F)(F)F >> F[Si](F)(F)F + O[Si](O)(O)F", "free_energy_at_25_C_kJ_per_mol": {"ωB97M-V": -16.0, "PBE0-D3(BJ)": -14.4, "r²SCAN-D4": -19.0, "LC-ωPBE-D3(BJ)": -12.2, "CCSD(T)": -15.8, "ωB97M-V in C-PCM": -12.6}, "energy_without_thermal_terms_by_ωB97M-V_kJ_per_mol": -7.9}, "other_saddles_or_held_points": {"about": "These are the structures' own B3LYP-D4 energies, with no thermal terms, above the reactants' complex. None is on the paths above.", "list": [{"between": ["the products' complex", "an adduct"], "is_a_saddle": true, "energy_kJ_per_mol": -7.2, "changing_bonds_ang": ["O–Si 2.59", "F–H 1.07", "O–H 1.29"]}, {"between": ["the products' complex", "an adduct"], "is_a_saddle": true, "energy_kJ_per_mol": -5.4, "changing_bonds_ang": ["O–Si 2.57"]}, {"between": ["intermediate 5", "an adduct"], "is_a_saddle": true, "energy_kJ_per_mol": 3.0, "changing_bonds_ang": ["Si–F 2.67", "F–H 1.12", "F–H 1.16"]}, {"between": ["intermediate 5", "intermediate 4"], "is_a_saddle": true, "energy_kJ_per_mol": 9.1, "changing_bonds_ang": ["Si–F 2.37", "F–H 1.20", "F–H 1.09", "O–H 1.06", "O–H 1.43"]}, {"between": ["intermediate 5", "an adduct"], "is_a_saddle": true, "energy_kJ_per_mol": 20.6, "changing_bonds_ang": ["F–H 1.03", "F–H 2.86", "O–H 1.38", "O–H 0.98"]}]}, "starts_in_the_search": 9305, "series": ["SiF₃ bound to another Si through O, in which what changes is the group that leaves", "SiF₃–OSi(OH)₂F with each etchant"], "structures_ang": {"the separate cluster": ["O -1.626 -0.254 -1.285", "Si -0.560 0.776 -0.657", "O 0.431 1.344 -1.794", "F -1.292 1.997 0.077", "O 0.223 -0.018 0.522", "Si 0.811 -1.156 1.448", "F -0.215 -2.343 1.649", "F 2.135 -1.773 0.841", "F 1.168 -0.588 2.879", "H -2.148 -0.030 -2.071", "H 1.074 2.046 -1.608"], "the reactants' complex": ["O 0.482 -2.343 -0.333", "Si 1.594 -1.206 -0.528", "O 1.477 -0.268 -1.831", "F 2.996 -1.974 -0.661", "O 1.707 -0.283 0.824", "Si 2.203 0.895 1.752", "F 2.529 2.230 0.967", "F 3.553 0.492 2.486", "F 1.171 1.224 2.904", "F -0.404 2.057 0.559", "F -0.301 1.574 -1.702", "O -1.832 0.170 1.919", "O -2.004 -1.664 -0.127", "O -2.422 0.040 -2.250", "H -0.503 -2.093 -0.263", "H 0.798 0.468 -1.840", "H -0.364 1.852 -0.468", "H -1.257 -0.168 2.623", "H -1.302 0.870 1.477", "H -2.200 -1.096 -0.913", "H -1.998 -1.036 0.637", "H -1.647 0.637 -2.119", "H -2.277 -0.378 -3.113"], "saddle 1": ["O 0.490 -2.409 -0.278", "Si 1.628 -1.304 -0.520", "O 1.528 -0.458 -1.897", "F 3.006 -2.119 -0.624", "O 1.768 -0.306 0.756", "Si 1.993 1.005 1.634", "F 2.410 2.352 0.893", "F 3.394 0.691 2.380", "F 1.072 1.191 2.919", "F 0.019 1.638 0.717", "F -0.095 1.674 -1.575", "O -1.964 0.167 1.822", "O -1.995 -1.668 -0.226", "O -2.164 0.034 -2.393", "H -0.489 -2.135 -0.261", "H 0.956 0.342 -1.917", "H -0.057 1.686 -0.499", "H -1.615 -0.207 2.646", "H -1.239 0.734 1.475", "H -2.119 -1.085 -1.014", "H -2.042 -1.051 0.545", "H -1.489 0.699 -2.145", "H -2.997 0.528 -2.438"], "intermediate 1": ["O 1.386 -0.912 2.215", "Si 0.510 0.299 1.608", "O 1.379 1.156 0.532", "F 0.169 1.261 2.854", "O -0.877 -0.225 0.975", "Si -2.085 0.082 -0.100", "F -2.132 -1.559 -0.571", "F -3.632 -0.041 0.390", "F -2.119 1.746 0.278", "F 1.280 -3.210 0.932", "F -1.727 0.477 -1.642", "O 0.341 -2.572 -1.144", "O 1.705 -0.377 -1.820", "O 0.079 3.286 -0.391", "H 1.373 -1.797 1.769", "H 0.973 2.000 0.176", "H 1.271 0.108 -2.539", "H 0.847 -2.935 -0.021", "H -0.582 -2.278 -0.977", "H 1.654 0.223 -1.044", "H 0.835 -1.752 -1.440", "H 0.173 4.071 0.171", "H -0.823 2.950 -0.211"], "saddle 2": ["O 0.631 2.417 -0.686", "Si 0.725 1.064 -1.580", "O 2.200 0.363 -1.489", "F 0.588 1.610 -3.091", "O -0.455 0.040 -1.229", "Si -0.871 -1.596 -1.388", "F 0.165 -1.758 -2.694", "F -0.821 -3.250 -1.208", "F -2.275 -1.474 -2.224", "F -1.549 -1.531 0.162", "F 1.199 -1.857 -0.161", "O 0.140 1.593 1.841", "O -2.362 0.724 1.463", "O 1.271 -0.814 1.959", "H 0.491 2.262 0.284", "H 2.178 -0.547 -1.134", "H -2.849 1.294 0.849", "H -2.122 -0.069 0.937", "H 0.239 2.150 2.628", "H 2.196 -0.714 2.237", "H -0.828 1.358 1.778", "H 1.225 -1.378 0.812", "H 0.883 0.112 1.935"], "intermediate 2": ["O 1.052 1.504 -1.559", "Si 0.649 -0.048 -1.933", "O -0.605 -0.072 -2.979", "F 1.930 -0.634 -2.729", "O 0.397 -0.839 -0.589", "Si -0.761 -1.999 0.047", "F -1.895 -0.717 0.334", "F 0.325 -3.275 -0.223", "F -1.887 -3.088 0.703", "F -1.456 -2.221 -1.516", "F -0.107 -1.745 1.624", "O -1.625 1.729 1.301", "O 1.786 0.053 2.136", "O 0.859 2.123 1.002", "H 1.418 2.108 -2.223", "H -1.214 -0.812 -2.781", "H 1.830 0.131 3.102", "H 1.105 -0.640 1.952", "H -1.752 0.820 0.931", "H 1.276 1.307 1.493", "H -2.170 2.314 0.752", "H -0.168 2.026 1.132", "H 1.014 1.975 0.022"], "saddle 3": ["O 1.381 2.930 -0.241", "Si 0.977 1.462 -0.808", "O 2.213 0.421 -0.815", "F 0.557 1.677 -2.350", "O -0.357 0.880 -0.059", "Si -0.671 0.925 1.798", "F -0.947 0.950 3.452", "F -0.627 2.629 1.705", "F 1.013 0.922 2.001", "F -0.648 -0.790 1.768", "F -2.313 0.915 1.440", "O 1.305 -1.890 0.251", "O -0.441 -2.561 -1.760", "O -1.904 -0.437 -1.364", "H 0.870 3.201 0.546", "H 2.024 -0.470 -0.417", "H 0.010 -2.524 -2.618", "H 0.266 -2.414 -1.085", "H 0.648 -1.573 0.911", "H -1.401 -1.297 -1.555", "H 1.870 -2.528 0.714", "H -1.141 0.250 -0.678", "H -2.684 -0.676 -0.836"], "intermediate 3": ["O 1.416 2.951 -0.351", "Si 0.973 1.458 -0.795", "O 2.174 0.388 -0.714", "F 0.546 1.638 -2.334", "O -0.401 0.924 -0.050", "Si -0.754 0.970 1.842", "F -1.014 0.984 3.492", "F -1.143 2.598 1.678", "F 0.890 1.377 1.984", "F -0.321 -0.689 1.882", "F -2.328 0.528 1.460", "O 1.314 -1.960 0.200", "O -0.472 -2.571 -1.812", "O -1.995 -0.416 -1.394", "H 1.615 3.079 0.591", "H 1.963 -0.534 -0.397", "H -0.008 -2.517 -2.662", "H 0.226 -2.436 -1.127", "H 0.738 -1.608 0.917", "H -1.489 -1.258 -1.588", "H 1.914 -2.597 0.617", "H -1.113 0.365 -0.621", "H -2.733 -0.675 -0.819"], "saddle 4": ["O -2.232 -0.982 -0.927", "Si -2.315 0.299 0.053", "O -2.512 1.729 -0.702", "F -3.709 0.060 0.837", "O -1.096 0.435 1.111", "Si 1.110 2.147 0.065", "F 0.978 2.461 1.665", "F 2.199 3.173 -0.555", "F -0.222 3.149 -0.202", "F 2.223 0.938 0.442", "F 0.569 1.196 -1.157", "O 1.856 -1.730 -0.044", "O -0.017 -1.900 -2.043", "O 0.010 -1.808 1.978", "H -1.375 -1.272 -1.355", "H -1.767 2.359 -0.636", "H 0.711 -1.850 -1.377", "H 0.281 -1.350 -2.784", "H 2.678 -2.241 -0.083", "H 0.443 -1.721 2.840", "H 2.122 -0.793 0.064", "H -0.679 -0.396 1.483", "H 0.744 -1.902 1.325"], "the products' complex": ["O 0.391 1.007 1.940", "Si 1.213 1.918 0.864", "O 2.477 1.125 0.228", "F 1.877 3.125 1.686", "O 0.226 2.595 -0.231", "Si -2.172 -0.550 -0.615", "F -1.887 0.166 0.925", "F -1.361 0.785 -1.337", "F -2.820 -1.900 0.145", "F -3.656 0.220 -0.730", "F -2.322 -1.254 -2.134", "O 1.645 -0.484 -1.812", "O -0.501 -1.384 -0.479", "O 0.727 -1.784 1.811", "H -0.526 0.750 1.675", "H 2.284 0.508 -0.521", "H -0.418 2.000 -0.684", "H 0.243 -1.033 -1.040", "H 1.471 0.038 -2.612", "H -0.111 -1.577 0.429", "H 2.227 -1.207 -2.099", "H 0.212 -2.221 2.507", "H 0.782 -0.844 2.084"], "intermediate 4": ["O -1.250 -2.910 -0.607", "Si -1.487 -1.346 -0.991", "O -0.242 -0.685 -1.798", "F -2.701 -1.377 -2.042", "O -2.001 -0.436 0.243", "Si -1.384 -0.111 1.760", "F 0.022 -1.016 1.408", "F -2.754 0.797 2.162", "F -1.737 -1.168 2.960", "F 3.116 -0.112 0.188", "F 2.157 -1.534 -1.331", "O 1.585 1.816 0.512", "O -0.389 1.212 2.059", "O 0.279 2.005 -1.674", "H -0.687 -3.109 0.157", "H 0.680 -1.033 -1.640", "H -0.860 2.017 2.324", "H 0.854 1.558 1.173", "H 2.626 -0.864 -0.600", "H 1.106 1.939 -0.394", "H 2.226 1.020 0.408", "H 0.043 1.059 -1.831", "H 0.798 2.278 -2.446"], "intermediate 5": ["O 2.301 -0.749 1.606", "Si 1.129 -1.536 0.776", "O 0.004 -2.049 1.831", "F 1.807 -2.887 0.195", "O 0.502 -0.691 -0.419", "Si 1.043 0.423 -1.619", "F 1.325 -0.748 -2.787", "F 2.643 0.338 -1.041", "F 1.478 1.682 -2.656", "F -2.320 -0.717 1.394", "F -0.594 0.611 -2.132", "O -2.562 -0.685 -0.956", "O 0.735 1.819 -0.345", "O -0.824 1.559 1.718", "H 2.876 -0.203 1.043", "H -0.881 -1.628 1.767", "H -1.800 -0.206 -1.378", "H -3.365 -0.203 -1.215", "H -2.443 -0.695 0.314", "H 0.532 2.685 -0.732", "H 0.107 1.670 0.437", "H -0.288 1.441 2.518", "H -1.405 0.769 1.680"], "held point 1": ["O -1.537 -0.154 -1.494", "Si -0.599 -1.401 -1.125", "O -0.531 -1.805 0.435", "F -1.155 -2.629 -1.995", "O 0.939 -1.221 -1.632", "Si 2.460 -0.891 -1.865", "F 3.266 -0.678 -0.519", "F 2.670 0.385 -2.777", "F 3.176 -2.089 -2.619", "F -2.416 -1.049 2.029", "F -1.562 1.033 2.440", "O 1.023 0.083 2.034", "O 1.413 1.815 -0.154", "O -1.433 2.024 -0.026", "H -1.523 0.690 -0.950", "H -1.300 -1.595 1.037", "H 1.402 1.212 0.621", "H 0.728 -0.707 1.544", "H -2.026 -0.027 2.252", "H 0.469 2.043 -0.259", "H 0.176 0.500 2.298", "H -2.096 2.711 -0.193", "H -1.543 1.752 0.919"], "saddle 5": ["O -2.159 -1.008 -1.442", "Si -0.759 -1.676 -0.971", "O -0.738 -2.244 0.544", "F -0.608 -2.979 -1.900", "O 0.458 -0.651 -1.245", "Si 2.057 -0.349 -1.003", "F 2.732 -0.556 0.470", "F 3.017 0.273 -2.166", "F 2.517 -1.904 -1.447", "F -0.393 -0.450 2.355", "F 1.449 -0.763 3.797", "O -2.465 1.590 -0.696", "O 1.598 1.337 -0.554", "O -0.278 1.666 0.929", "H -2.330 -0.065 -1.196", "H -0.614 -1.585 1.287", "H 2.323 1.933 -0.308", "H -3.313 1.813 -0.277", "H 0.666 -0.629 3.180", "H 0.669 1.505 0.191", "H -2.381 2.205 -1.444", "H -1.099 1.680 0.371", "H -0.347 0.856 1.525"], "saddle 6": ["O 0.771 0.132 2.568", "Si -0.067 1.149 1.637", "O 0.992 2.093 0.811", "F -0.863 2.124 2.646", "O -1.130 0.414 0.691", "Si -1.951 0.595 -0.768", "F -2.483 -1.000 -0.610", "F -3.378 1.289 -0.386", "F -1.129 2.042 -1.064", "F 0.763 -2.437 1.965", "F -2.059 0.398 -2.406", "O -0.327 -2.682 -0.129", "O 0.409 -0.615 -1.583", "O 2.749 0.473 -0.685", "H 0.790 -0.834 2.353", "H 0.594 2.573 0.063", "H 0.409 -0.690 -2.549", "H 0.262 -2.555 1.030", "H -1.256 -2.390 -0.046", "H 1.288 -0.227 -1.339", "H 0.059 -1.980 -0.732", "H 2.309 1.147 -0.123", "H 3.247 0.980 -1.344"]}, "run_times": ["search by a learned potential (OrbMol-v2) plus a model of solvation, 4 runs (11 to 23 atoms): 83 to 1,090 s each on 16 vCPUs (AMD EPYC).", "convergence of saddles, with the descents to their ends, by B3LYP-D4 in C-PCM water, in PySCF, 13 runs (23 atoms): 382 to 1,352 s each on 8 vCPUs (AMD EPYC, Intel Xeon).", "relaxation of the lowest candidates by B3LYP-D4 in C-PCM water, in PySCF, 8 runs (23 atoms): 99 to 955 s each on 8 vCPUs (AMD EPYC, Intel Xeon).", "vibrations by B3LYP-D4 in C-PCM water, in PySCF, 15 runs (11 to 23 atoms): 98 to 1,150 s each on 16 vCPUs (AMD EPYC, Intel Xeon).", "def2-TZVPD single points in PySCF, in four functionals in SMD water, and in ωB97M-V also in C-PCM and a vacuum, 18 runs (23 atoms): 435 to 1,024 s each on 8 vCPUs (AMD EPYC, Intel Xeon).", "relaxation of the lowest candidates by B3LYP-D4 in C-PCM water, in PySCF, 8 runs (2 to 12 atoms): 12 to 410 s each on 4 vCPUs (AMD EPYC, Intel Xeon).", "vibrations by B3LYP-D4 in C-PCM water, in PySCF, 6 runs (2 to 12 atoms): 7 to 189 s each on 4 vCPUs (AMD EPYC, Intel Xeon).", "def2-TZVPD single points in PySCF, in four functionals in SMD water, and in ωB97M-V also in C-PCM and a vacuum, 6 runs (2 to 12 atoms): 11 to 228 s each on 4 vCPUs (AMD EPYC, Intel Xeon).", "search by a learned potential (OrbMol-v2) plus a model of solvation, 3 runs (2 to 8 atoms): 11 to 142 s each on 4 vCPUs (AMD EPYC, Intel Xeon)."]}